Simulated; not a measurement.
{"formula": "Sr2Zn3O5", "space_group": "Immm", "property": "spin–orbit splittings at the band edges", "method": {"name": "r²SCAN with spin–orbit coupling", "program": "dft", "known_error": "In our tests on 11 semiconductors with no atom heavier than tellurium, r²SCAN's split-off energies were typically 5% under the measured ones (in Carrier and Wei, arXiv:cond-mat/0403409), while its gaps are usually too narrow, and its spin splittings have had only one test against measurement (Sakano et al., arXiv:1205.3005)."}, "notes": ["The bands, and so the gap, were made self-consistent with spin–orbit coupling, with no atom moved.", "The crystal has an inversion, which with time reversal keeps every level twofold, so no band's spins are split.", "Coordinates of k are in the reciprocal axes of the conventional cell.", "The remaining notes are on the crystal's structure and ground state.", "The gap of an oxide of Zn, Cd, In or tetravalent Sn in r²SCAN is often half the real one."], "values": {"r²SCAN_gap_without_the_coupling_eV": 0.99, "r²SCAN_gap_with_the_coupling_eV": 0.99, "valence_top_at": "zone-boundary point k = (0.5, 0.5, 0)", "conduction_bottom_at": "Γ", "valence_spin_splitting_meV": 0, "valence_spin_splitting_coefficient_α_eV_Å": 0, "conduction_spin_splitting_meV": 0, "conduction_spin_splitting_coefficient_α_eV_Å": 0}, "structure": {"cell": {"a": 3.361, "b": 4.2, "c": 18.297}, "sites": [["Sr", "4i", 0, 0, 0.3932], ["Zn", "2a", 0, 0, 0], ["Zn", "4i", 0, 0, 0.2146], ["O", "2d", 0.5, 0, 0.5], ["O", "4i", 0, 0, 0.1061], ["O", "4j", 0.5, 0, 0.2777]], "relaxed_in": "r²SCAN", "starting_structure": "a calculated one from the Open Quantum Materials Database"}, "ground_state": {"method": "r²SCAN", "program": "dft", "energy_above_hull_meV_per_atom": 82, "magnetic_order": "none"}, "notes_on_the_results": {"notes": ["Without the coupling, neither edge is a threefold level that lies clear of the other bands, so no split-off energy is given."]}, "run_times": {"this_property": ["r²SCAN+SOC single point with band energies (10 atoms, 128 k-points, with a search for the band edges over many further k-points): 11 s on 16 vCPUs (AMD EPYC)."]}}